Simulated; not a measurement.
{"formula": "Ag4SbS4", "space_group": "Cmcm", "property": "relaxed structure and formation energy", "method": {"name": "r²SCAN", "program": "dft", "known_error": "On compounds other than oxides and halides in our tests, it missed measured formation enthalpies by 0.06 eV per atom and volumes by 1.6% on average. Its competing phases and elements may have used any of our builds. Put on one zero, their energies agreed within 0.13 meV per atom in nine of ten, but about one magnetic run in fifty ended in another state."}, "notes": ["The values with spin–orbit coupling rest on a further run, with no atom moved. All the others leave it out.", "The hull is built from a list of measured and predicted phases of these elements, in the same method. Most of those were relaxed by a learned potential and then loosely by DFT, which in a few left the potential's cell as it was.", "In our tests the cohesive energies of 22 transition metals missed by 0.4 eV per atom on average, and a compound carries its elements' errors in proportion.", "The states at the Fermi level are averaged over about 0.1 eV.", "A label such as Ag1 counts that element's sites, in the structure's order.", "The formation energy is relative to fcc Ag, rhombohedral Sb and orthorhombic S₈.", "Our list of phases has no other structure of this formula, so none was compared."], "values": {"formation_energy_eV_per_atom": -0.091, "energy_above_hull_meV_per_atom": 102, "cohesive_energy_eV_per_atom": 2.96, "band_gap_eV": 0.0, "states_at_fermi_level_per_eV_per_atom": 0.17, "unenhanced_sommerfeld_coefficient_mJ_per_K2_per_mol_of_atoms": 0.4, "density_g_per_cm3": 5.46, "volume_Å3_per_atom": 23.04, "magnetic_order": "none", "formation_energy_with_spin_orbit_eV_per_atom": -0.086, "band_gap_with_spin_orbit_eV": 0.0, "states_at_fermi_level_with_spin_orbit_per_eV_per_atom": 0.17, "dimensions_of_bonding": 3, "is_polar": false, "nearest_neighbours_Å": {"Sb–S": 2.46, "Ag–S": 2.54}, "neighbours": {"Ag1": "4 S (2 at 2.57 and 2 at 2.66 Å) [AgS₄, with angles of 91, 101, 118 and 123°]", "Ag2": "4 S (1 at 2.54, 2 at 2.61 and 1 at 2.63 Å) and 1 Ag at 2.94 Å [AgS₄ tetrahedron, angles 101 to 130°]", "Sb": "4 S (2 at 2.46 and 2 at 2.53 Å) [SbS₄, with angles of 102, 109 and 139°]", "S1": "1 Sb at 2.53 Å and 4 Ag (2 at 2.61 and 2 at 2.66 Å)", "S2": "1 Sb at 2.46 Å and 4 Ag (1 at 2.54, 2 at 2.57 and 1 at 2.63 Å)"}, "shortest_distances_of_other_pairs_Å": {"Ag–Sb": 3.69}, "lowest_mixture_of_other_formulas": [{"formula": "Ag3SbS3", "space_group": "P2_1/c", "share_of_atoms": 0.778, "formation_energy_eV_per_atom": -0.218, "structure_is_from": "the Materials Project"}, {"formula": "AgS2", "space_group": "Pa-3", "share_of_atoms": 0.111, "formation_energy_eV_per_atom": -0.08, "structure_is_by_analogy": true}, {"formula": "Ag2S", "space_group": "Cmcm", "share_of_atoms": 0.111, "formation_energy_eV_per_atom": -0.125, "structure_is_from": "the Materials Project"}], "energy_above_that_mixture_meV_per_atom": 102}, "structure": {"cell": {"a": 10.202, "b": 9.11, "c": 8.923}, "sites": [["Ag", "8e", 0.1828, 0, 0], ["Ag", "8g", 0.1442, 0.2654, 0.25], ["Sb", "4c", 0, 0.6949, 0.25], ["S", "8f", 0, 0.2077, 0.0152], ["S", "8g", 0.1966, 0.5379, 0.25]], "relaxed_in": "r²SCAN", "before_relaxation": {"source": "a calculated one from the Alexandria database", "space_group": "Cmcm", "cell": {"a": 10.561, "b": 9.199, "c": 8.812}, "sites": [["Ag", "8e", 0.1781, 0, 0], ["Ag", "8g", 0.1437, 0.2557, 0.25], ["Sb", "4c", 0, 0.6772, 0.25], ["S", "8f", 0, 0.2034, 0.0105], ["S", "8g", 0.1991, 0.5272, 0.25]]}}, "notes_on_the_results": {"notes": ["DFT reaches this structure both by itself and after a learned potential has taken the relaxation's first steps. No distortion of lower symmetry was looked for, except any that an order of spins or orbitals brings, so the crystal may be unstable against one.", "Through its 4 S, each Ag shares edges with 3 Ag, and corners with 6 Ag (Ag–S–Ag 88 to 154°) and 4 Sb. Through its 4 S, Sb shares corners with 16 Ag.", "No lower state came from starting with parallel spins.", "Its electrons could fill whole bands, but these overlap the next by at least 0.86 eV."]}, "run_times": {"relaxation_and_ground_state": ["The learned potential PET-MAD, first guess at the structure, which DFT may not use (18 atoms): 10 s on 4 vCPUs (Intel Xeon).", "r²SCAN single point, 3 runs (18 atoms): from 23 s (96 k-points, light settings) to 45 s (32 k-points, spin-polarised) on 4 vCPUs (Intel Xeon), summing to 1.8 min.", "r²SCAN single point, 3 runs (18 atoms): from 15 s to 21 s (both of those: 96 k-points, spin-polarised, light settings) on 16 vCPUs (Intel Xeon), summing to 55 s.", "r²SCAN relaxation, 2 runs (18 atoms): 11 s (36 k-points, 5 steps) and 45 s (108 k-points, 9 steps) on 16 vCPUs (Intel Xeon).", "r²SCAN single point with band energies (18 atoms, 108 k-points, bands at 103 k-points): 31 s on 16 vCPUs (Intel Xeon).", "r²SCAN single point with density of states (18 atoms, 64 k-points, 512-point k-mesh for the density of states): 12 s on 16 vCPUs (AMD EPYC).", "r²SCAN+SOC single point with density of states (18 atoms, 64 k-points, 512-point k-mesh for the density of states): 84 s on 16 vCPUs (Intel Xeon).", "Together these used 71 vCPU-minutes."]}}